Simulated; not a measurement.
{"formula": "LiAg2US4", "space_group": "P2/m", "property": "magnetic ground state among collinear orders", "method": {"name": "r²SCAN", "program": "dft", "known_error": "On compounds of Ce, Yb and the actinides in our tests, it told rightly whether a magnet has a net moment or is an antiferromagnet in 29 of 41, and gave moments to 30 of 43 that have no magnetic order. Its competing phases and elements may have used any of our builds. Put on one zero, their energies agreed within 0.13 meV per atom in nine of ten, but about one magnetic run in fifty ended in another state."}, "notes": ["The moments are spins alone, and a site's is that within a sphere whose radius is about 0.4 of its atom's shortest bond.", "A label such as S2 counts that element's sites, in the structure's order.", "The values with spin–orbit coupling rest on a further run, with no atom moved and the spins started along c. All the others leave it out. A small change in an actinide's spin doesn't show that the coupling matters little.", "A partly filled 5f shell has several states in r²SCAN, and a calculation can end in one that is up to 0.1 eV per atom above the lowest, with another gap and another ranking of the magnetic orders.", "The moments on uranium are the spins alone, without the orbital moment, which opposes the spin and is usually as large or larger. The real moments on uranium, and their order, may be quite different, or they may vanish.", "r²SCAN puts the filled 5f levels of uranium too high and the empty ones too low, so the real gap may be much wider than r²SCAN's.", "The ground state's two gaps alone don't show whether spin–orbit coupling has inverted the bands.", "With spin–orbit coupling a gap in r²SCAN is usually too narrow, unless the bands are inverted, so it needn't be nearer the real one than the gap without."], "caution": "Some of these results are doubtful; see the notes after them.", "values": {"magnetic_order": "antiferromagnetic", "kind_of_order_is_decided_in_this_method": true, "net_moment_μB_per_formula_unit": 0.0, "site_moments_μB": {"U": [1.25, -1.25], "S2": [0.05, -0.05]}, "with_spin_orbit": {"sizes_of_spin_moments_μB": {"U": 1.13}}, "without_it_on_the_same_k_points": {"sizes_of_spin_moments_μB": {"U": 1.25}}, "list_of_orders": [{"order": "the ground state's order (spins opposed in all of the U–U pairs at 4.04 Å, none at 6.31 Å and none at 6.53 Å)", "energy_meV_per_magnetic_atom": -15.1}, {"order": "spins opposed in none of the U–U pairs at 4.04 Å, all at 6.31 Å and all at 6.53 Å", "energy_meV_per_magnetic_atom": -11.2}, {"order": "spins opposed in all of the U–U pairs at 4.04 Å, all at 6.31 Å and none at 6.53 Å", "energy_meV_per_magnetic_atom": -8.6}, {"order": "spins opposed in all of the U–U pairs at 4.04 Å, none at 6.31 Å and all at 6.53 Å", "energy_meV_per_magnetic_atom": -8.0}, {"order": "parallel spins", "energy_meV_per_magnetic_atom": 0}]}, "structure": {"cell": {"a": 6.313, "b": 4.037, "c": 6.53, "beta": 107.36}, "sites": [["Li", "1a", 0, 0, 0], ["Ag", "1e", 0.5, 0.5, 0], ["Ag", "1g", 0.5, 0, 0.5], ["U", "1f", 0, 0.5, 0.5], ["S", "2m", 0.2289, 0, 0.7387], ["S", "2n", 0.2373, 0.5, 0.2449]], "relaxed_in": "r²SCAN", "starting_structure": "a calculated one from the Alexandria database"}, "ground_state": {"method": "r²SCAN", "program": "dft", "energy_above_hull_meV_per_atom": 25}, "notes_on_the_results": {"notes": ["By their coarse meshes of k-points, the list's energies can be several meV off.", "Spins are opposed in all of the U–U pairs at 4.04 Å. The spins form alternating (010) layers, 4.0 Å apart.", "This is the lowest state found from nine collinear starts. The list's distances and energies, per U, are from rougher runs with fewer k-points, on the structure relaxed from parallel spins. With the full k-points, and relaxed only where that promised a gain, this state lies 15.1 meV per U below parallel spins. Relaxing this order promised next to no gain, so its structure is the one to which the parallel start relaxed. The list leaves out further states, from −5.7 up. In the list, the state at 0 is a metal."]}}